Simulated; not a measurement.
{"reaction": "Mo(MeCp)(CO)2(NO) + NH3 → Mo(NH2)(CO)2(NO) + MeCpH", "what": "Exchange of MeCp in dicarbonyl(methylcyclopentadienyl)(nitrosyl)molybdenum with NH3, in the gas", "ligands": {"MeCp": "methylcyclopentadienyl", "CO": "carbonyl", "NO": "nitrosyl", "NH2": "amido"}, "about": "Each species is calculated as one uncharged molecule in vacuum, in its lowest form found, whatever its form in a real solid, liquid or vapour. Molecules are chosen to fill series, and some have never been made.", "method": {"program": "The DFT code, in Gaussian basis sets, with all electrons and scalar relativity (X2C).", "structures": "Shapes, conformers and spins were searched with the learned potential OrbMol-v2. The lowest few of each spin were then relaxed in PBE0-D3(BJ), which also gave the harmonic vibrations. That used x2c-TZVPPall on C and H, and the energies' basis on other atoms.", "energies": "Single points on those structures, each with a search for lower electronic states, in x2c-TZVPPall (quadruple zeta from K on) with added diffuse functions, and with no counterpoise correction. Open shells are unrestricted, and so is a singlet where that lowers it. Each species has the spin that is lowest in ωB97M-V, which is the main method. ωB97M(2) is a double hybrid. Its second-order term can fail badly for a partly filled d shell, above all in the first row.", "CCSD(T)": "On restricted Hartree–Fock orbitals, in x2c-TZVPPall, plus MP2's change on going to x2c-QZVPPall with added diffuse functions. Hf to Hg instead have cc-pwCVTZ-PP and cc-pwCVQZ-PP, with core potentials. The valence is correlated, with any shells just under it, and the rest is frozen. It isn't extrapolated to a complete basis.", "thermal_terms": "An ideal gas at 1 bar, of rigid rotors with PBE0-D3(BJ)'s unscaled harmonic vibrations. The entropy of modes under about 100 cm⁻¹ is damped by Grimme's formula. Only one conformer counts, so entropies and free energies of floppy molecules are rough. All the methods share these terms, and the spin–orbit shift.", "charges_and_bond_orders": "Intrinsic charges and spin populations come from the DFT code's own form of intrinsic atomic orbitals, and bond orders are Wiberg–Mayer indices in similar orbitals.", "spin_orbit_coupling": "Its shift is that of self-consistent two-component PBE0, in a triple-zeta basis with spin–orbit core potentials on heavy atoms. A light degenerate radical has its first-order lowering instead, and a free F, Cl or Br atom has its hydride's shift plus that lowering (an atom's from the DFT code's built-in PBE atom)."}, "check_against_measurements": "This reaction counts as unchecked, as the check had too few cases like it. On 30 measured exchange enthalpies (nearly all the mean, per ligand, of replacing all of a centre's halides, methyls or hydrides with HF or water), ωB97M-V is off by a mean of 5 kJ/mol (11%), and passes the marks that were set beforehand.", "check_of_the_search": "Of 139 random reactions that were searched again, with 2.5 times the effort and other random starts, 0 of 263 species and 2 of 32 saddles came out over 4 kJ/mol lower. The largest fall in a barrier was 41 kJ/mol (13%). The reaction enthalpies moved by a mean of 0.1 kJ/mol (0.04%). That leaves out 1 whose repeat hadn't ended.", "products_less_reactants": {"enthalpy_at_298_K_kJ_per_mol": {"ωB97M-V": 212.6, "PBE0-D3(BJ)": 202.5, "r²SCAN-D4": 193.4, "ωB97M(2)": 233.4, "CCSD(T)": 216.9}, "agreement": "The 5 values agree on its sign. They span 40 kJ/mol, or 19% of ωB97M-V's.", "its_parts_kJ_per_mol": {"ωB97M-V electronic energy": 219.0, "spin–orbit shift": -0.1, "PBE0-D3(BJ) zero-point energy": -4.4, "heating to 298 K": -1.8}, "PBE0-D3(BJ)_entropy_at_298_K_J_per_mol_K": 53, "ωB97M-V_Gibbs_energy_at_1_bar_kJ_per_mol": {"298 K": 197, "500 K": 185, "700 K": 172}, "D3(BJ)_dispersion's_part_of_PBE0's_value_kJ_per_mol": 11.8}, "barrier": {"path": "One step, in the reactant's spin, in which one molecule of the co-reactant binds to the centre, and passes a hydrogen to the leaving ligand's donor atom. No other mechanism was searched, and one may be faster. Any complex of the two reactants isn't calculated here. Where a Lewis acid meets a base such as NH3 or H2O, the barrier from their complex can be higher by 100 kJ/mol or more.", "search": "It's the lowest found in 16 tries with the learned potential OrbMol-v2, refined in PBE0-D3(BJ). It was followed downhill to both sides in PBE0-D3(BJ) too.", "check_against_measurements": "This kind of step is unchecked, as the check had no such case. A check on 9 measured activation energies (of β-hydride elimination from alkyls of B, Al and Ga, and of the decay of SiH4, Si2H6 and GeH4) missed its marks, as only 5 gave a saddle in PBE0. With ωB97M-V added for such saddles, 9 of the same cases give one, and ωB97M-V is off by a mean of 10 kJ/mol (6.3%), and most on Si2H6, whose saddle lies under its products. Its changes between like molecules are 83% off, and too few are clear for a verdict.", "notes": ["In enthalpy the saddle lies below the separate products, so parting those takes more than this barrier."], "from_the_separate_reactants_to_the_saddle_without_tunnelling": {"enthalpy_at_298_K_kJ_per_mol": {"ωB97M-V": 165.6, "PBE0-D3(BJ)": 141.4, "r²SCAN-D4": 129.3, "ωB97M(2)": 163.5, "CCSD(T)": 159.1}, "agreement": "The 5 values agree on its sign. They span 36 kJ/mol, or 22% of ωB97M-V's.", "its_parts_kJ_per_mol": {"ωB97M-V electronic energy": 173.7, "spin–orbit shift": 0.0, "PBE0-D3(BJ) zero-point energy": -4.5, "heating to 298 K": -3.6}, "PBE0-D3(BJ)_entropy_at_298_K_J_per_mol_K": -149, "ωB97M-V_Gibbs_energy_at_1_bar_kJ_per_mol": {"298 K": 210, "500 K": 242, "700 K": 273}, "D3(BJ)_dispersion's_part_of_PBE0's_value_kJ_per_mol": -17.3}, "saddle_in_PBE0-D3(BJ)": {"imaginary_wavenumber_cm⁻¹": 442, "breaking": [{"bond": "N–H", "length_Å": 1.616, "order": 0.23}, {"bond": "Mo–C", "length_Å": 3.174, "order": 0.0}], "forming": [{"bond": "C–H", "length_Å": 1.195, "order": 0.63}, {"bond": "Mo–N", "length_Å": 2.153, "order": 0.48}], "moving_hydrogen's_intrinsic_charge_e": 0.23, "centre's_intrinsic_charge_e": 0.65, "atoms_Å": "Mo 0.000 0.000 0.000; C 1.970 0.620 -2.410; C 2.543 1.152 -1.166; C 2.945 2.568 -0.988; C 2.564 0.156 -0.222; C 2.091 -1.076 -0.832; C 1.733 -0.804 -2.127; H 2.426 0.897 -3.358; H 3.780 2.816 -1.649; H 3.246 2.777 0.038; H 2.124 3.239 -1.254; H 2.945 0.248 0.785; H 2.098 -2.048 -0.361; H 1.358 -1.523 -2.841; C -1.754 -0.853 -0.141; O -2.779 -1.358 -0.204; C -0.880 1.269 1.205; O -1.390 1.998 1.925; N 0.354 -1.047 1.426; O 0.496 -1.706 2.375; N -0.541 1.284 -1.641; H 0.882 1.113 -2.389; H -1.242 0.929 -2.283; H -0.833 2.229 -1.420"}}, "rates": {"method": "Transition-state theory for this one path, with no tunnelling or recrossing, for a free precursor molecule in 100 Pa of the co-reactant. It's capped where the step or its reverse would outrun the collisions of hard spheres 5 Å across. Where the two bind by over about 90 kJ/mol, most of the precursor can be held as their complex, and reacts more slowly than this. It's the forward rate alone, in the high-pressure limit, so a small molecule at a reactor's pressure can be far slower, and a surface far faster. The rates aren't checked against measurements, and an error of 10 kJ/mol changes one 8-fold at 300 °C. The methods share their entropies, whose error can be tenfold too, and isn't in the spread.", "200 °C": {"log10_of_the_rate_per_s": {"ωB97M-V": -16.2, "PBE0-D3(BJ)": -13.5, "r²SCAN-D4": -12.2, "ωB97M(2)": -16.2, "CCSD(T)": -15.5}, "spread_across_methods_in_powers_of_ten": 4.0, "in_ωB97M-V": {"set_by": "the saddle", "ΔH_kJ_per_mol": 166, "log10_of_the_prefactor_of_exp(−ΔH/RT)_per_s": 2.1}}, "300 °C": {"log10_of_the_rate_per_s": {"ωB97M-V": -13.0, "PBE0-D3(BJ)": -10.8, "r²SCAN-D4": -9.7, "ωB97M(2)": -12.8, "CCSD(T)": -12.4}, "spread_across_methods_in_powers_of_ten": 3.3, "in_ωB97M-V": {"set_by": "the saddle", "ΔH_kJ_per_mol": 167, "log10_of_the_prefactor_of_exp(−ΔH/RT)_per_s": 2.2}}, "400 °C": {"log10_of_the_rate_per_s": {"ωB97M-V": -10.7, "PBE0-D3(BJ)": -8.8, "r²SCAN-D4": -7.9, "ωB97M(2)": -10.5, "CCSD(T)": -10.2}, "spread_across_methods_in_powers_of_ten": 2.8, "in_ωB97M-V": {"set_by": "the saddle", "ΔH_kJ_per_mol": 168, "log10_of_the_prefactor_of_exp(−ΔH/RT)_per_s": 2.3}}}, "species": [{"species": "Mo(MeCp)(CO)2(NO)", "name": "dicarbonyl(methylcyclopentadienyl)(nitrosyl)molybdenum", "formula": "C8H7MoNO3", "spin": "singlet", "spins_tried": ["singlet", "triplet", "quintet"], "starts_relaxed": {"by the learned potential": 38, "by DFT, until clearly higher": 10}, "in_PBE0-D3(BJ)": {"bonds_to_the_centre": [{"ligand": "MeCp", "count": 1, "binds": "by 5 of its 5 possible donor atoms", "distances_Å": {"Mo–C": [2.34, 2.347, 2.359, 2.37, 2.391]}, "sum_of_those_bonds'_orders": 1.09, "ligand's_intrinsic_charge_e": -0.3}, {"ligand": "CO", "count": 2, "distances_Å": {"Mo–C": 1.977}, "bond_order": 1.01, "relaxed_force_constant_N_per_m": 275, "ligand's_intrinsic_charge_e": -0.07}, {"ligand": "NO", "count": 1, "distances_Å": {"Mo–N": 1.8}, "bond_order": 1.51, "relaxed_force_constant_N_per_m": 521, "ligand's_intrinsic_charge_e": -0.15}], "angles_degrees": {"C–Mo–C": [89], "C–Mo–MeCp": [121, 122], "C–Mo–N": [91], "MeCp–Mo–N": [131]}, "centre's_charge_e": {"intrinsic": 0.6, "Bader": 1.43}, "dipole_moment_D": 4.11, "highest_filled_level_eV": -6.32, "orbital_gap_eV": 4.58, "zero_point_energy_kJ_per_mol": 361.5, "entropy_at_298_K_J_per_mol_K": 477, "strongest_harmonic_infrared_bands_[cm⁻¹,km/mol]": [[482, 64], [823, 49], [1827, 1363], [2046, 1156], [2111, 744]], "atoms_Å": "Mo 0.000 0.000 0.000; C 1.151 0.583 -1.975; C 1.854 1.204 -0.911; C 2.095 2.667 -0.748; C 2.362 0.174 -0.081; C 1.985 -1.079 -0.636; C 1.234 -0.830 -1.806; H 0.664 1.098 -2.788; H 3.009 2.955 -1.273; H 2.213 2.936 0.301; H 1.275 3.254 -1.161; H 2.952 0.322 0.811; H 2.228 -2.050 -0.232; H 0.820 -1.574 -2.467; C -1.750 -0.435 -0.810; O -2.747 -0.708 -1.301; C -0.787 1.676 0.693; O -1.202 2.665 1.091; N -0.439 -0.876 1.510; O -0.676 -1.463 2.484"}}, {"species": "NH3", "name": "ammonia", "formula": "H3N", "smiles": "N", "spin": "singlet"}, {"species": "Mo(NH2)(CO)2(NO)", "name": "amidodicarbonyl(nitrosyl)molybdenum", "formula": "C2H2MoN2O3", "spin": "singlet", "spins_tried": ["singlet", "triplet", "quintet"], "starts_relaxed": {"by the learned potential": 38, "by DFT, until clearly higher": 6}, "in_PBE0-D3(BJ)": {"bonds_to_the_centre": [{"ligand": "NH2", "count": 1, "distances_Å": {"Mo–N": 1.988}, "bond_order": 0.8, "relaxed_force_constant_N_per_m": 315, "ligand's_intrinsic_charge_e": -0.42}, {"ligand": "CO", "count": 1, "distances_Å": {"Mo–C": 1.972}, "bond_order": 1.03, "relaxed_force_constant_N_per_m": 256, "ligand's_intrinsic_charge_e": -0.07}, {"ligand": "CO", "count": 1, "distances_Å": {"Mo–C": 1.931}, "bond_order": 1.2, "relaxed_force_constant_N_per_m": 321, "ligand's_intrinsic_charge_e": -0.03}, {"ligand": "NO", "count": 1, "distances_Å": {"Mo–N": 1.802}, "bond_order": 1.47, "relaxed_force_constant_N_per_m": 482, "ligand's_intrinsic_charge_e": -0.17}], "angles_degrees": {"C–Mo–C": [86], "C–Mo–N": [87, 88, 108, 128], "N–Mo–N": [141]}, "centre's_charge_e": {"intrinsic": 0.69, "Bader": 1.58}, "dipole_moment_D": 3.15, "highest_filled_level_eV": -6.79, "orbital_gap_eV": 4.34, "zero_point_energy_kJ_per_mol": 131.0, "entropy_at_298_K_J_per_mol_K": 409, "strongest_harmonic_infrared_bands_[cm⁻¹,km/mol]": [[546, 81], [625, 63], [1826, 1339], [2044, 1209], [2122, 567]], "atoms_Å": "Mo 0.000 0.000 0.000; N 0.937 -0.957 -1.468; H 0.639 -1.856 -1.831; H 1.757 -0.677 -1.988; C -1.608 1.134 -0.130; O -2.533 1.799 -0.225; C 0.974 1.630 0.348; O 1.546 2.598 0.569; N -0.282 -0.109 1.777; O -0.401 -0.287 2.919"}}, {"species": "MeCpH", "name": "1-methylcyclopentadiene", "formula": "C6H8", "smiles": "CC1=CC=CC1", "spin": "singlet"}], "run_times": ["search over shapes, conformers and spins, with the learned potential OrbMol-v2, 4 runs (4 to 20 atoms): 11 to 182 s each on 4 vCPUs (AMD EPYC).", "PBE0-D3(BJ) relaxations and vibrations, in the DFT code (20 atoms): 2,057 s on 8 vCPUs (AMD EPYC).", "single points in four functionals, with PBE0's charges and bond orders, in the DFT code (20 atoms): 233 s on 8 vCPUs (AMD EPYC).", "PBE0-D3(BJ) relaxations and vibrations, in the DFT code, 3 runs (4 to 14 atoms): 7 to 1,106 s each on 4 vCPUs (AMD EPYC).", "single points in four functionals, with PBE0's charges and bond orders, in the DFT code, 3 runs (4 to 14 atoms): 15 to 167 s each on 4 vCPUs (AMD EPYC).", "PBE0 single points without and with spin–orbit coupling, in the DFT code, 2 runs (20 to 24 atoms): 16 to 23 s each on 8 vCPUs (AMD EPYC).", "CCSD(T) in a triple-zeta basis, and MP2 in a quadruple-zeta one, in the DFT code, 2 runs (20 to 24 atoms): 41 to 69 s each on one H200.", "PBE0 single points without and with spin–orbit coupling, in the DFT code, 3 runs (4 to 14 atoms): 3 to 10 s each on 4 vCPUs (AMD EPYC).", "CCSD(T) in a triple-zeta basis, and MP2 in a quadruple-zeta one, in the DFT code (4 atoms): 3 s on 4 vCPUs (AMD EPYC).", "CCSD(T) in a triple-zeta basis, and MP2 in a quadruple-zeta one, in the DFT code, 2 runs (10 to 14 atoms): 27 to 98 s each on 16 vCPUs (AMD EPYC).", "search for the saddle point, with the learned potential OrbMol-v2 (24 atoms): 401 s on 4 vCPUs (AMD EPYC).", "PBE0-D3(BJ) saddle search and vibrations, in the DFT code (24 atoms): 559 s on 16 vCPUs (AMD EPYC).", "single points in four functionals, with PBE0's charges and bond orders, in the DFT code (24 atoms): 167 s on 16 vCPUs (AMD EPYC)."]}